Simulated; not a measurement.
{"formula": "PrLuSe3", "space_group": "Cmcm", "property": "the gap and the moments in a hybrid functional", "method": {"name": "a hybrid functional, starting from the crystal as relaxed in r²SCAN+rVV10", "program": "dft", "settings": {"hybrid": "r2SCANh"}, "run_in": "r²SCANh", "as_run": ["The DFT code calculated the crystal as relaxed in r²SCAN+rVV10, with no atom moved, in r²SCANh, which has 10% exact exchange at every range, with the rest of exchange and correlation from r²SCAN."], "in_general": "Bands and any moments are made self-consistent in the hybrid from the ground state's magnetic order, with atoms held and without spin–orbit coupling. The less a crystal screens, the more exact exchange it needs. In our tests against 125 nonmagnetic solids' measured gaps, HSE06 was mostly nearer where PBE0 gave under 5 eV, which averaged 0.5 too wide. PBE0 was nearer above. Beyond 6.5 eV both fell short. The DFT code gives the levels and the moments, and our own scripts find the band edges among them.", "caveats": ["The 4f electrons of Pr are held in the core, so these bands lack their levels, some of which may really lie inside a gap.", "Our PAW files hold the 4f electrons of Pr in the core, as those of a trivalent ion, so its 4f moments and levels are left out unless a method treats that shell by name."]}, "notes": ["The DFT code calculated the crystal as relaxed in r²SCAN+rVV10, with no atom moved, in r²SCANh, which has 10% exact exchange at every range, with the rest of exchange and correlation from r²SCAN.", "The 4f electrons of Pr are held in the core, so these bands lack their levels, some of which may really lie inside a gap."], "values": {"band_gap_by_r²SCANh_in_eV": 1.21}, "structure": {"cell": {"a": 4.02, "b": 13.026, "c": 9.926}, "sites": [["Pr", "4c", 0, 0.2522, 0.25], ["Lu", "4a", 0, 0, 0], ["Se", "4c", 0, 0.9163, 0.25], ["Se", "8f", 0, 0.3573, 0.5613]], "relaxed_in": "r²SCAN+rVV10", "starting_structure": "a measured one from the Crystallography Open Database"}, "notes_on_the_results": {"notes": ["Band gap (r²SCANh): 1.21 eV, indirect, from Γ to the zone-boundary point k = (0, 1, 0). The least direct gap is 1.69 eV, at a point near k = (0, 0.67, 0). r²SCAN+rVV10's own gap is 0.69 eV, and its least direct gap is 1.16 eV. Here k is in the reciprocal axes of the conventional cell."]}, "run_times": {"this_calculation": ["r²SCANh single point (10 atoms, 81 k-points): 2.5 min on 16 vCPUs (AMD EPYC).", "r²SCANh single point with band energies (10 atoms, 81 k-points, bands at 3 k-points): 2.7 min on 16 vCPUs (Intel Xeon).", "Together these used 84 vCPU-minutes."]}}